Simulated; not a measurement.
{"formula": "Mg8AuGa2", "space_group": "C2/m", "property": "orbital make-up of the electronic states", "method": {"name": "r²SCAN, with Löwdin's projections of the states", "program": "our DFT code", "known_error": "In our tests on 61 crystals, our DFT code and VASP agreed within 0.05 eV on a centre and 1 point on a share nine times in ten, but another choice of orbitals often changes a share by 10 to 60% of itself, and typically moves a centre by 0.1 eV, or by 0.3 for an early metal's d and 0.7 for a metal's p."}, "notes": ["Our DFT code projects the states on free atoms' orbitals, made orthogonal by Löwdin's method, and our own script averages over energy, so counts and shares are approximate.", "A shell's centre is the mean energy of the middle 80% of its filled states, over all its element's atoms, and its marks are the means around their 10% and 90% points. Its count includes its share of the bonds, so a formally empty shell has one too.", "Energies are from the Fermi level, and states are counted down to −12 eV, or −17 for Ga 4s and Ga 4p. A shell may have gaps between its marks, so its centre is a mean and needn't be a level. Weight in a distant band can pull a mark far out, and the centre too.", "Densities of states are of both spins, and are converged to about 5%, except beside narrow peaks and in dips. Those at the Fermi level are averaged over about 0.1 eV, so beside a steep edge they take in its tail.", "These states are calculated without spin–orbit coupling, which would split Au 5d."], "caution": "Some of these results are doubtful; see the notes after them.", "structure": {"cell": {"a": 15.675, "b": 4.567, "c": 6.715, "beta": 113.22}, "sites": [["Mg", "4i", 0.0969, 0, 0.4422], ["Mg", "4i", 0.165, 0, 0.9354], ["Mg", "4i", 0.3095, 0, 0.7246], ["Mg", "4i", 0.4771, 0, 0.2145], ["Au", "2a", 0, 0, 0], ["Ga", "4i", 0.3215, 0, 0.3223]], "relaxed_in": "r²SCAN", "starting_structure": "a calculated one from the Alexandria database"}, "values": {"filled_shells": {"Au 5d": {"electrons_per_atom": 9.8, "centre_eV": -5.36, "lower_mark_eV": -5.6, "upper_mark_eV": -4.8}, "Ga 4s": {"electrons_per_atom": 1.7, "centre_eV": -6.51, "lower_mark_eV": -8.3, "upper_mark_eV": -2.6}, "Ga 4p": {"electrons_per_atom": 3.9, "centre_eV": -2.49, "lower_mark_eV": -4.9, "upper_mark_eV": -0.6}}, "states_at_the_fermi_level_per_eV_per_atom": 0.32, "mean_states_per_eV_per_atom_in_ranges_from_the_fermi_level": {"−1.5 to 0 eV": 0.32, "−0.3 to 0 eV": 0.29, "0 to 0.3 eV": 0.32, "0 to 1.5 eV": 0.33}, "shares_at_the_fermi_level_percent": {"Ga 4p": 33, "Ga 4s": 3, "Au 5d": 1, "the rest": 64}, "states_at_the_fermi_level_per_eV_per_atom_of_its_element": {"Au 5d": 0.037, "Ga 4s": 0.048, "Ga 4p": 0.58}}, "ground_state": {"method": "r²SCAN", "program": "our DFT code", "energy_above_hull_meV_per_atom": 35, "magnetic_order": "none"}, "notes_on_the_results": {"notes": ["Within 1.5 eV of the Fermi level the density of states, per eV and atom and averaged over about 0.1 eV, is highest (0.38) at +1.35 eV. Within 1.5 eV of the Fermi level it is lowest (0.28) at −0.20 eV.", "The rest of the states lies in shells that aren't named, such as most elements' outer s, or in no orbital, as between the atoms. At the Fermi level it is so large that the named shells are a poor description. Most metals' empty p shells aren't projected on, so their neighbours' counts and shares take in part of that weight."]}, "run_times": {"this_property": ["Our DFT code, r²SCAN single point with density of states (11 atoms, 384 k-points, 2,475-point k-mesh for the density of states): 61 s on 16 vCPUs (AMD EPYC)."]}}